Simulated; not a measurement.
{"formula": "Li2PbSnCl8", "space_group": "P-1", "property": "relaxed structure and formation energy", "method": {"name": "r²SCAN+rVV10", "program": "dft"}, "notes": ["The values with spin–orbit coupling rest on a further run, with no atom moved. All the others leave it out. In our tests on four compounds of Pb, formation energies lay 0.12 eV per atom below measured enthalpies on average without the coupling, and 0.03 below with it.", "The hull is built from a list of measured and predicted phases of these elements, in the same method. Most of those were relaxed by a learned potential and then loosely by DFT, which in a few left the potential's cell as it was.", "Without spin–orbit coupling, which lowers free atoms of Tl, Pb, Bi and Po, the cohesive energy is too high.", "A label such as Cl1 counts that element's sites, in the structure's order.", "The formation energy is relative to bcc Li, fcc Pb, grey Sn and Cl₂ molecules.", "Our list of phases has no other structure of this formula, so none was compared.", "Without spin–orbit coupling, the gap in r²SCAN+rVV10 of a halide of Tl or Pb is typically about 10% too narrow."], "values": {"formation_energy_eV_per_atom": -1.539, "energy_above_hull_meV_per_atom": 64, "cohesive_energy_eV_per_atom": 3.23, "band_gap_eV": 2.81, "gap_is_direct": false, "least_direct_gap_eV": 2.94, "density_g_per_cm3": 3.43, "volume_Å3_per_atom": 25.18, "magnetic_order": "none", "formation_energy_with_spin_orbit_eV_per_atom": -1.51, "band_gap_with_spin_orbit_eV": 2.79, "least_direct_gap_with_spin_orbit_eV": 2.93, "dimensions_of_bonding": 3, "is_polar": false, "nearest_neighbours_Å": {"Li–Cl": 2.34, "Sn–Cl": 2.41, "Pb–Cl": 2.83}, "neighbours": {"Li": "4 Cl (2 at 2.34, 1 at 2.39 and 1 at 2.46 Å) [LiCl₄, with angles of 96 to 134°]", "Pb": "6 Cl (2 at 2.83, 2 at 2.92 and 2 at 2.99 Å) [PbCl₆ octahedron, angles 73 to 107°]", "Sn": "6 Cl (2 at 2.41, 2 at 2.44 and 2 at 2.53 Å) [SnCl₆ octahedron]", "Cl1": "1 Li at 2.46 Å, 1 Sn at 2.53 Å and 1 Pb at 2.99 Å", "Cl2": "1 Sn at 2.44 Å and 1 Pb at 2.92 Å (Sn–Cl–Pb 100°)", "Cl3": "1 Li at 2.39 Å and 1 Sn at 2.41 Å", "Cl4": "2 Li at 2.34 Å (84° apart) and 1 Pb at 2.83 Å"}, "shortest_distances_of_other_pairs_Å": {"Li–Li": 3.14, "Li–Sn": 3.97}, "lowest_mixture_of_other_formulas": [{"formula": "Li2SnCl6", "space_group": "P-31m", "share_of_atoms": 0.75, "formation_energy_eV_per_atom": -1.649, "structure_is_from": "our own calculations"}, {"formula": "PbCl2", "space_group": "Pnma", "share_of_atoms": 0.25, "formation_energy_eV_per_atom": -1.464, "structure_is_from": "the Materials Project"}], "energy_above_that_mixture_meV_per_atom": 64}, "structure": {"cell": {"a": 6.233, "b": 6.412, "c": 8.222, "alpha": 69.7, "beta": 90.24, "gamma": 79.47}, "sites": [["Li", "2i", 0.468, 0.3359, 0.1865], ["Pb", "1a", 0, 0, 0], ["Sn", "1b", 0, 0, 0.5], ["Cl", "2i", 0.0903, 0.2707, 0.2145], ["Cl", "2i", 0.1405, 0.2166, 0.6534], ["Cl", "2i", 0.3556, 0.762, 0.531], ["Cl", "2i", 0.4264, 0.73, 0.0665]], "relaxed_in": "r²SCAN+rVV10", "before_relaxation": {"source": "a calculated one from the Alexandria database", "space_group": "P-1", "cell": {"a": 6.49, "b": 6.905, "c": 8.377, "alpha": 69.5, "beta": 88.88, "gamma": 78.9}, "sites": [["Li", "2i", 0.4698, 0.3427, 0.1842], ["Pb", "1a", 0, 0, 0], ["Sn", "1b", 0, 0, 0.5], ["Cl", "2i", 0.1191, 0.2326, 0.2182], ["Cl", "2i", 0.1369, 0.2011, 0.6515], ["Cl", "2i", 0.3376, 0.7558, 0.5466], ["Cl", "2i", 0.3982, 0.7182, 0.0613]]}}, "notes_on_the_results": {"notes": ["DFT reaches this structure both by itself and after a learned potential has taken the relaxation's first steps. No distortion of lower symmetry was looked for, except any that an order of spins or orbitals brings, so the crystal may be unstable against one.", "Through its 4 Cl, Li shares an edge with 1 Li, and corners with 3 Pb and 2 Sn. Through its 6 Cl, Pb shares edges with 2 Sn, and corners with 6 Li. Through its 6 Cl, Sn shares edges with 2 Pb, and corners with 4 Li.", "No moments survive from a start with parallel spins.", "The band gap is indirect, from a point near k = (−0.11, 0.19, 0.47) to Γ. The least direct gap lies at a point near k = (0.06, 0.23, 0.4). Here k is in the reciprocal axes of the conventional cell."], "on_the_method": {"known_error": "On compounds with a large volume per atom in our tests, it missed measured formation enthalpies by 0.06 eV per atom and volumes by 1.7% on average. Its competing phases and elements may have used any of our builds. Put on one zero, their energies agreed within 0.13 meV per atom in nine of ten, but about one magnetic run in fifty ended in another state."}}, "run_times": {"relaxation_and_ground_state": ["The learned potential PET-MAD, first guess at the structure, which DFT may not use (12 atoms): 10 s on 4 vCPUs (AMD EPYC).", "r²SCAN+rVV10 single point, 3 runs (12 atoms): from 8 s (40 k-points, spin-polarised) to 14 s (36 k-points, spin-polarised) on 16 vCPUs (Intel Xeon), summing to 34 s.", "r²SCAN+rVV10 single point (12 atoms, 24 k-points): 9 s on 4 vCPUs (Intel Xeon).", "r²SCAN+rVV10 relaxation, 3 runs (12 atoms): from 4 s (24 k-points, 2 steps) to 10 s (40 k-points, 7 steps) on 16 vCPUs (Intel Xeon), summing to 21 s.", "r²SCAN+rVV10 single point with band energies, 4 runs (12 atoms, 40 k-points): from 6 s (bands at 15 k-points) to 15 s (bands at 101 k-points) on 16 vCPUs (Intel Xeon), summing to 41 s.", "r²SCAN+rVV10+SOC single point with band energies (12 atoms, 24 k-points, bands at 13 k-points): 6 s on 16 vCPUs (AMD EPYC).", "Together these used 28 vCPU-minutes."]}}